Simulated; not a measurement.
{"step": "ScCl* → Sc* + Cl*", "covered_by": "Al*, 16 in the cell, or 13.8 a nm²", "face": "Al₃Sc(111)", "about": "Part of a network of reactions for the thermal atomic layer deposition of Al3Sc on itself. The slab was cut from the crystal at rev-vdW-DF2's lattice (a = 4.094 Å), and is 7.3 Å thick, with its lowest 50% of atoms held and Al and Sc outermost. In rev-vdW-DF2 it had the lowest surface energy of 9 endings of 5 low-index faces that aren't polar, each in its smallest cell, at chemical potentials midway between those of the film's equilibria with its two neighbouring solids. In rev-vdW-DF2's tests of this slab with Cl, CO and an adatom, a finer k-mesh than the energies' moved an energy of adsorption by up to 0.03 eV (2.3%), a wider cell (where the site was the same) by 0.04 eV (2.8%), and more held layers by 0.11 eV (7.6%), where the percentages are of those energies' mean size.", "method": "Plane-wave PAW DFT in our DFT code. rev-vdW-DF2 made the structures and vibrations, from starts that learned potentials proposed, and r²SCAN+rVV10, optB88-vdW and RPBE are single points on those structures. optB88-vdW is close kin to rev-vdW-DF2, so their agreement shows little. RPBE has no dispersion, so it binds large fragments too weakly, to the slab and to each other. A star marks what is adsorbed. Energies are electronic, with no zero-point energy unless they say so. PET-MAD ran with D3 dispersion. The slab is Al48Sc16, with its lowest 32 atoms held, in a cell of 1.16 nm² by 27.5 Å, with a dipole correction. Its k-mesh is 2×2 shifted for structures and 3×3 shifted for energies, which are extrapolated from a Gaussian smearing of 0.2 eV. Each energy had a search for lower electronic states. rev-vdW-DF2's also tested for a magnet, and the other methods have spin only where it found one. In a bond or a structure the slab's atoms are marked (s) and the layer's (l), and z is from the slab's highest atom under the layer alone. Atoms count as bonded within 1.22 times the sum of their covalent radii plus 0.1 Å, and hollows of different stacking aren't told apart. Wavenumbers are with the slab held still, so by the reduced mass the stretch of a bond to one of its atoms is too low, by up to about half where that atom is much the lighter. The layer is held still too, so the stretch of a heavy atom's bond to one of its light atoms can be several times too low. The layer serves as the surface. Its atoms stay near their places in the lowest arrangement found in which all touch the slab, and none of the slab's moves by over about 1.8 Å. Each energy is taken against that layer alone. Whatever the equation names is added to the whole layer. Whether such a layer would form, or last at a process's temperature, isn't tested here. Each reactant and product is at its lowest found, in a cell of its own with the whole layer.", "the_layer_alone_in_rev-vdW-DF2": {"copies_by_their_bonds": {"Al to 2 Al and 1 Sc": 12, "Al to 3 Al": 4}, "contacts_of_bonding_length_between_copies": {"Al–Al": 48}}, "search": "The learned potential PET-MAD began 18 scans and 40 guesses with the bonds half made, and refined the lowest. DFT tried 3 of its lowest paths, and a lower one may exist. Moves between sites are taken to be faster than the step.", "known_errors": ["Against 15 barriers of small molecules on Ru, Rh, Ir and NiAl, derived from measurements (three are those of functionals that match molecular beams, one of them RPBE), the mean absolute error was 0.41 eV (46% of the mean size) in rev-vdW-DF2, 0.50 (55%) in r²SCAN+rVV10, 0.35 (39%) in optB88-vdW and 0.16 (18%) in RPBE. On average rev-vdW-DF2 put the 7 from the gas 0.56 eV (77%) too low, the 5 splittings on the surface 0.29 eV (31%) too low and the 3 recombinations 0.28 eV (22%) too high. In rev-vdW-DF2, 29 differences between them of over 0.2 eV (0.87 on average) were 58% off, and 86% had the right sign. So rev-vdW-DF2 missed our pass mark (0.2 eV and 25%, with differences under 50% off and 85% right in sign). RPBE met it. Trends between faces are barely tested. No measured case had a halogen, a precursor or a large ligand, or was on Mo or a silicide.", "In all 26 whole reactions that were checked against tabulated enthalpies (of metal halides, carbonyls and RuO₄), all four methods put the way from the gaseous precursor to the film too far uphill, by a mean 1.6 to 1.9 eV a molecule (47% to 57% of the mean size). Their spread doesn't show this error, and how it's shared among the steps is unknown.", "That check is of clean faces. Among spectators only two values were checked, water's binding among O on Ru and CO's barrier to burning among O on Rh (with 0.44 of a layer, against the measured 0.5), and the mean absolute error was 0.18 eV (20% of the mean size) in rev-vdW-DF2, 0.33 (37%) in r²SCAN+rVV10, 0.18 (21%) in optB88-vdW and 0.27 (30%) in RPBE. These are too few for a pass.", "A lower arrangement may exist. A fragment that is no step's reactant has seldom had such a start.", "Of 161 random states and tops on covered faces, a search twice as long from another seed found one lower by over 0.1 eV for 29 (18%), by 1.12 eV at most, and only a higher one for 25. It found one for 1 of the 2 that had none.", "In 14 random cases with no spin in the narrower cells, VASP's r²SCAN+rVV10 gave the saddles' heights over their two ends within 0.008 eV of this program's on average (1.0% of their mean size), and 0.04 eV at worst."], "outcome": "The top is a saddle that was converged on DFT's forces, with a negative curvature along its mode. DFT relaxations from its two sides gave the structures before and after it. Those could stop at 0.05 eV/Å, so either may be a shelf and no true minimum.", "top_above_the_reactants_eV": {"covered": {"rev-vdW-DF2": 1.3, "r²SCAN+rVV10": 1.48, "optB88-vdW": 1.3, "RPBE": 1.6, "range": "0.30 eV, 21% of their mean size (0.18 eV without RPBE)"}, "clean": {"rev-vdW-DF2": 0.98, "r²SCAN+rVV10": 1.1, "optB88-vdW": 1.01, "RPBE": 1.06}}, "top_above_the_products_eV": {"covered": {"rev-vdW-DF2": 0.08, "r²SCAN+rVV10": 0.1, "optB88-vdW": 0.09, "RPBE": 0.07, "range": "0.03 eV, of values near zero (0.02 eV without RPBE)"}, "clean": {"rev-vdW-DF2": 0.0, "r²SCAN+rVV10": 0.02, "optB88-vdW": 0.0, "RPBE": -0.01}}, "reaction_energy_eV": {"covered": {"rev-vdW-DF2": 1.22, "r²SCAN+rVV10": 1.38, "optB88-vdW": 1.21, "RPBE": 1.53, "range": "0.32 eV, 24% of their mean size (0.17 eV without RPBE)", "signs": "agree"}, "clean": {"rev-vdW-DF2": 0.99, "r²SCAN+rVV10": 1.09, "optB88-vdW": 1.01, "RPBE": 1.07}}, "rise_of_the_top_from_the_clean_face_eV": {"rev-vdW-DF2": 0.74, "r²SCAN+rVV10": 0.88, "optB88-vdW": 0.69, "RPBE": 0.71, "range": "0.19 eV, 25% of their mean size (0.19 eV without RPBE)", "signs": "agree"}, "rates": {"about": "By transition-state theory, at kT/h over the highest in free energy of the top and the two sides, with no tunnelling, diffusion or count of equivalent paths. Where two fragments meet, a constant is per site, and is to be multiplied by both coverages. The adsorbate's atoms vibrate harmonically on a rigid slab, with imaginary modes and those under 50 cm⁻¹ raised to that, which understates the entropy of what is loosely bound. They leave out the layer's own vibrations and the entropy of its arrangements.", "°C": [200, 300, 400], "forward": {"rev-vdW-DF2_zero_point_change_to_the_top_eV": -0.01, "rev-vdW-DF2_prefactor_over_the_top_at_300_°C_per_s": "1.2e+12", "log10_rate_constant_per_s": {"rev-vdW-DF2": [-1.7, 0.7, 2.4], "r²SCAN+rVV10": [-3.6, -0.8, 1.1], "optB88-vdW": [-1.7, 0.7, 2.4], "RPBE": [-4.9, -1.9, 0.2], "range": [3.2, 2.6, 2.2], "range_without_RPBE": [1.9, 1.5, 1.3]}}, "backward": {"rev-vdW-DF2_zero_point_change_to_the_top_eV": -0.01, "rev-vdW-DF2_prefactor_over_the_top_at_300_°C_per_s": "1.6e+12", "log10_rate_constant_per_s": {"rev-vdW-DF2": [11.4, 11.5, 11.6], "r²SCAN+rVV10": [11.2, 11.4, 11.5], "optB88-vdW": [11.3, 11.4, 11.6], "RPBE": [11.5, 11.6, 11.7], "range": [0.3, 0.2, 0.2], "range_without_RPBE": [0.2, 0.1, 0.1]}}}, "in_rev-vdW-DF2": {"apart": {"ScCl*": "Sc to 3 Al", "Sc*": "Sc to 4 Al", "Cl*": "Cl to 1 Al"}, "along_the_path": {"before": {"eV_against_the_top_on_the_structures_mesh": -1.13, "parting_Sc1–Cl2_Å": 2.31, "bonded": "Sc to 4 Al"}, "top": {"eV_against_the_top_on_the_structures_mesh": 0.0, "parting_Sc1–Cl2_Å": 5.22, "bonded": "Sc to 4 Al; Cl to 1 Al"}, "after": {"eV_against_the_top_on_the_structures_mesh": -0.02, "parting_Sc1–Cl2_Å": 5.59, "bonded": "Sc to 4 Al; Cl to 1 Al"}}, "at_the_top": {"bonds_to_the_slab_Å": {"Sc1–Al(l)": [2.71, 2.74, 2.92, 2.96], "Cl2–Al(l)": [2.3]}, "bader_charge_e": 0.14, "bader_charges_e": {"Sc1": 0.99, "Cl2": -0.85}, "work_function_eV": {"the_layer_alone": 4.29, "with_it": 3.73}, "wavenumbers_cm-1": "22i 67 100 128 214 227", "structure_Å": "Sc1 0.00 0.00 4.26; Cl2 0.11 -5.21 4.52; Al(l) 1.92 1.35 2.53; Al(l) -2.19 -0.94 2.51; Al(l) 0.81 -1.31 2.04; Al(l) -0.95 1.67 2.31; Al(l) 0.61 -6.05 2.44"}}, "run_times": ["a search for a fragment's layers with the learned potential PET-MAD (84 atoms): 1,716 s on 16 vCPUs (AMD EPYC).", "anneals by molecular dynamics, and relaxations with a learned potential, and not DFT (80 atoms): 52 s on one shared H100.", "relaxations with a learned potential, and not DFT (80 atoms): 1 s on one shared H100.", "rev-vdW-DF2 relaxation of a slab in our DFT code, 4 runs (80 atoms): 39 to 53 s each on 16 vCPUs (AMD EPYC).", "rev-vdW-DF2 single point on a slab in our DFT code, with a search for lower electronic states, 4 runs (80 to 82 atoms): 17 to 259 s each on 16 vCPUs (AMD EPYC).", "a search for a fragment's poses with the learned potential PET-MAD (82 atoms): 304 s on 16 vCPUs (Intel Xeon).", "a search for a step's saddles with the learned potential PET-MAD (82 atoms): 579 s on 16 vCPUs (AMD EPYC).", "rev-vdW-DF2 search for a saddle and its ends in our DFT code, with the learned potential PET-MAD choosing the steps (82 atoms): 1,383 s on 16 vCPUs (AMD EPYC).", "r²SCAN+rVV10 single point on a slab in our DFT code, with a search for lower electronic states, 2 runs (80 to 82 atoms): 192 to 298 s each on 16 vCPUs (Intel Xeon).", "optB88-vdW single point on a slab in our DFT code, with a search for lower electronic states, 2 runs (80 to 82 atoms): 47 to 52 s each on 16 vCPUs (Intel Xeon).", "RPBE single point on a slab in our DFT code, with a search for lower electronic states, 2 runs (80 to 82 atoms): 29 to 34 s each on 16 vCPUs (AMD EPYC, Intel Xeon).", "rev-vdW-DF2 force constants of an adsorbate by finite differences in our DFT code (82 atoms): 123 s on 16 vCPUs (AMD EPYC)."]}